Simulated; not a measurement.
{"formula": "NaCN2H", "space_group": "Pbcm", "property": "orbital make-up of the electronic states", "method": {"name": "r²SCAN, with Löwdin's projections of the states", "program": "our DFT code", "known_error": "In our tests on 61 crystals, our DFT code and VASP agreed within 0.05 eV on a centre and 1 point on a share nine times in ten, but another choice of orbitals often changes a share by 10 to 60% of itself, and typically moves a centre by 0.1 eV, or by 0.3 for an early metal's d and 0.7 for a metal's p."}, "notes": ["Our DFT code projects the states on free atoms' orbitals, made orthogonal by Löwdin's method, and our own script averages over energy, so counts and shares are approximate.", "A shell's centre is the mean energy of the middle 80% of its filled states, over all its element's atoms, and its marks are the means around their 10% and 90% points. Its count includes its share of the bonds, so a formally empty shell has one too.", "What a shell has below the lowest energy that is counted, as in the 2s bands of N, O and F, is left out, so its count can be short.", "Energies are from the valence-band top, and states are counted down to −12 eV. A shell may have gaps between its marks, so its centre is a mean and needn't be a level. Weight in a distant band can pull a mark far out, and the centre too.", "The shares of the highest filled and the lowest empty state are means over any states that are degenerate with them. Those within 0.3 eV can differ, since a flatter band nearby can outweigh that state.", "The remaining notes are on the crystal's structure and ground state.", "The gap in r²SCAN is typically 20 to 30% too narrow, by our tests."], "caution": "Some of these results are doubtful; see the notes after them.", "values": {"filled_shells": {"C 2p": {"electrons_per_atom": 2.0, "centre_eV": -4.35, "lower_mark_eV": -6.5, "upper_mark_eV": -3.2}, "N 2p": {"electrons_per_atom": 4.0, "centre_eV": -3.09, "lower_mark_eV": -7.4, "upper_mark_eV": -0.3}, "H 1s": {"electrons_per_atom": 0.5, "centre_eV": -7.96, "lower_mark_eV": -8.5, "upper_mark_eV": -3.4}}, "shares_within_0.3_eV_of_the_valence_band_top_percent": {"N 2p": 98, "the rest": 2}, "shares_within_0.3_eV_of_the_conduction_band_bottom_percent": {"H 1s": 10, "N 2p": 2, "C 2p": 1, "the rest": 86}, "shares_of_the_highest_filled_state_percent": {"N 2p": 98, "the rest": 1}, "shares_of_the_lowest_empty_state_percent": {"H 1s": 9, "N 2p": 1, "the rest": 90}}, "structure": {"cell": {"a": 3.461, "b": 10.395, "c": 6.424}, "sites": [["Na", "4c", 0.2326, 0.25, 0], ["C", "4d", 0.1964, 0.5494, 0.25], ["N", "4d", 0.119, 0.4299, 0.25], ["N", "4d", 0.2946, 0.6593, 0.25], ["H", "4d", 0.1712, 0.9133, 0.25]], "relaxed_in": "r²SCAN", "starting_structure": "a measured one from the Crystallography Open Database"}, "ground_state": {"method": "r²SCAN", "program": "our DFT code", "energy_above_hull_meV_per_atom": 41, "magnetic_order": "none"}, "notes_on_the_results": {"notes": ["The rest of the states lies in shells that aren't named, such as most elements' outer s, or in no orbital, as between the atoms. At the conduction-band bottom it is so large that the named shells are a poor description. Most metals' empty p shells aren't projected on, so their neighbours' counts and shares take in part of that weight."]}, "run_times": {"this_property": ["Our DFT code, r²SCAN single point with density of states (20 atoms, 84 k-points, 864-point k-mesh for the density of states): 13 s on 16 vCPUs (AMD EPYC)."]}}